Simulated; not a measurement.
{"material": "amorphous Zn₅₃Ga₃₅Hf₁₂ oxide", "family": "amorphous oxide semiconductors", "design": {"base": "Zn", "second": "Hf", "second_percent": 12, "third": "Ga", "third_percent": 35, "fourth": null, "fourth_percent": 0}, "nominal_atomic_percent": {"Ga": 15.25, "Hf": 5.23, "O": 56.43, "Zn": 23.09}, "method": "One cell of this glass, which learned potentials quenched from the melt and DFT then relaxed. One cell's values scatter about the glass's. Springs kept the hot anions from pairing. So fast a quench leaves more disorder than a real glass has, and the composition may really crystallise or unmix. VASP then calculated the cells in r²SCAN+rVV10 at one k-point, without spin. A cell counts as relaxed if no force is over 0.15 eV/Å. A learned potential proposes how the ions follow a strain or a field, and directions in which it slides are pinned. That can leave one cell's modulus a fifth too high. The moduli are Voigt's averages, an upper bound. Neighbours are counted within 1.32 times the cation's usual distance to its three nearest anions, and their means are over the cations. The mean bond length averages each kind of bond's median. The formation energy is from the elements' crystals and molecules, whose runs had their own cutoff and k-meshes, with no correction. The electrons' responses are plain r²SCAN's. ε∞ is from our DFT code, by perturbation theory on a 3×3×3 mesh, with the cells as VASP had relaxed them. The ions' part of κ is VASP's, with Born charges from a finite field at one k-point. The spectrum is VASP's, of independent electrons on a 3×3×3 mesh, with the empty bands raised by HSE06's shift. Tauc's line is fitted where α is 30,000 to 200,000 per cm, and no gap is given where it ends well below the cells' lowest transitions. The index is at 633 nm, from our DFT code's ε∞, with that spectrum's dispersion.", "check_against_measurements": {"summary": "Against measurements on dense films and bulk glasses of oxides and oxynitrides, this method's mean error, and its root-mean-square error in a change, were: density 1% low and 5% (45 cases); Young's modulus 18% low and 21% (29 cases); index 1% high and 3% (34 cases); dielectric constant κ 3% low and 37% (76 cases); Tauc gap 13% low and 23% (31 cases, and 1 with no value). Over amorphous materials of all sorts, they were 1% high and 2% for 50 bond lengths, and 1% high and 13% for 53 coordination numbers. No formation energy or thermal conductivity was compared. Those cases had ε∞ from VASP's finite field at one k-point, so the index and κ with our DFT code's ε∞ haven't been compared with measurements.", "properties": {"density": {"bar": "met", "least_change_taken_as_resolved": "12%"}, "Young's modulus": {"bar": "missed, with an error in a change of 21% (23% among films), against a bar of 11% and 64% for predicting no change", "least_change_taken_as_resolved": "26%"}, "refractive index": {"bar": "missed, with an error in a change of 4.1% among films, against a bar of 3.5% and 19% for predicting no change", "least_change_taken_as_resolved": "7%"}, "dielectric constant κ": {"bar": "missed, with an error in a change of 37% (45% among films), against a bar of 15% and 90% for predicting no change", "least_change_taken_as_resolved": "57%"}, "mean bond length": {"bar": "missed, with an error in a change of 2.7% among films, against a bar of 2% and 22% for predicting no change", "least_change_taken_as_resolved": "4%"}, "mean coordination number": {"bar": "missed, with an error in a change of 13% (15% among films), against a bar of 10% and 69% for predicting no change", "least_change_taken_as_resolved": "17%"}}}, "atoms_in_the_cell": {"Ga": 16, "Hf": 5, "O": 57, "Zn": 23}, "density_g_per_cm3": 5.743, "youngs_modulus_gpa": 91.595, "mean_coordination": 4.568, "mean_bond_length_angstrom": 1.975, "formation_energy_ev_per_atom": -2.019, "static_dielectric_constant": 12.676, "refractive_index": 1.96, "bulk_modulus_gpa": 79.449, "shear_modulus_gpa": 35.017, "electronic_dielectric_constant": 3.715, "hse06_gap_between_levels_at_gamma_ev": 3.267, "failures": [], "structure_from_the_learned_potential": {"cubic_cell_side_angstrom": 10.88, "positions_angstrom": {"Ga": [[2.156, 2.768, 2.866], [6.117, 9.918, 0.993], [9.386, 9.695, 0.72], [7.26, 4.644, 0.933], [6.986, 4.115, 6.817], [1.793, 2.967, 6.106], [9.863, 7.571, 9.011], [5.652, 8.612, 3.824], [6.862, 7.099, 7.539], [2.28, 5.493, 5.08], [7.449, 7.535, 10.638], [8.535, 9.938, 8.481], [4.776, 2.253, 5.069], [5.386, 5.277, 4.547], [1.936, 8.907, 8.377], [5.124, 9.821, 9.236]], "Hf": [[4.383, 3.719, 8.534], [1.302, 5.879, 8.341], [6.636, 1.24, 7.562], [0.416, 8.13, 3.277], [8.693, 9.099, 5.5]], "O": [[0.385, 6.589, 1.993], [7.167, 4.827, 5.137], [4.85, 0.129, 10.797], [9.623, 0.605, 8.185], [5.899, 3.451, 1.163], [8.066, 2.701, 7.077], [5.379, 8.214, 7.696], [9.747, 8.825, 7.266], [10.788, 2.928, 9.235], [3.648, 6.178, 0.792], [2.258, 3.767, 4.421], [4.413, 9.07, 5.061], [1.437, 4.83, 6.586], [9.719, 9.32, 9.853], [9.634, 0.666, 0.625], [0.735, 1.611, 3.162], [3.109, 1.468, 5.397], [6.302, 5.364, 7.935], [8.709, 3.682, 0.364], [10.833, 9.48, 1.845], [9.582, 7.72, 4.164], [3.653, 3.041, 10.245], [2.254, 7.56, 7.049], [4.055, 5.705, 5.679], [7.215, 9.533, 4.069], [1.456, 1.123, 0.028], [3.535, 5.642, 8.727], [10.149, 5.831, 8.263], [8.14, 5.196, 2.609], [5.36, 3.046, 6.729], [9.835, 10.649, 5.021], [6.834, 0.677, 1.617], [6.099, 1.013, 5.283], [1.583, 9.572, 4.152], [1.88, 6.969, 4.193], [7.476, 10.255, 6.789], [9.145, 6.564, 10.692], [5.029, 8.948, 2.146], [1.628, 10.457, 7.505], [7.795, 8.879, 1.076], [3.349, 1.356, 2.519], [5.736, 8.497, 10.465], [6.979, 10.783, 9.191], [0.183, 2.107, 6.07], [5.237, 3.574, 3.843], [7.466, 7.417, 5.86], [6.008, 2.514, 9.082], [3.401, 8.969, 9.442], [2.238, 3.905, 1.49], [0.892, 7.686, 9.251], [8.463, 2.042, 3.385], [5.863, 6.734, 3.509], [2.815, 2.743, 7.696], [1.127, 5.043, 10.161], [4.805, 0.138, 7.737], [7.911, 7.854, 8.827], [6.409, 6.146, 0.399]], "Zn": [[0.498, 0.5, 1.637], [9.9, 4.592, 9.884], [10.787, 10.76, 6.731], [7.096, 0.558, 3.62], [5.141, 7.041, 1.641], [2.622, 8.449, 5.326], [4.101, 6.866, 7.243], [9.913, 2.532, 7.58], [7.34, 3.541, 3.606], [10.603, 1.04, 9.817], [8.463, 1.967, 1.365], [5.593, 9.75, 6.358], [5.926, 1.818, 0.036], [2.507, 0.271, 3.892], [4.015, 7.249, 10.091], [1.747, 5.772, 0.987], [3.253, 0.859, 0.61], [10.109, 1.576, 4.385], [7.989, 6.464, 4.165], [1.64, 3.099, 10.369], [3.059, 0.802, 7.329], [9.588, 5.925, 1.565], [4.134, 4.193, 0.923]]}}, "structure_relaxed_by_dft": {"cubic_cell_side_angstrom": 10.855, "positions_angstrom": {"Ga": [[2.179, 2.746, 2.853], [6.089, 9.895, 0.983], [9.365, 9.671, 0.73], [7.24, 4.619, 0.958], [6.973, 4.124, 6.837], [1.81, 2.957, 6.078], [9.832, 7.53, 8.992], [5.599, 8.594, 3.817], [6.807, 7.11, 7.526], [2.277, 5.494, 5.055], [7.421, 7.507, 10.616], [8.525, 9.897, 8.463], [4.762, 2.235, 5.075], [5.365, 5.264, 4.552], [1.877, 8.902, 8.387], [5.107, 9.793, 9.189]], "Hf": [[4.4, 3.726, 8.523], [1.294, 5.855, 8.31], [6.671, 1.238, 7.558], [0.412, 8.102, 3.268], [8.667, 9.063, 5.497]], "O": [[0.373, 6.548, 1.997], [7.145, 4.823, 5.146], [4.857, 0.127, 10.757], [9.583, 0.604, 8.141], [5.89, 3.415, 1.164], [8.065, 2.703, 7.028], [5.342, 8.258, 7.655], [9.74, 8.78, 7.247], [10.762, 2.911, 9.208], [3.639, 6.147, 0.788], [2.296, 3.763, 4.396], [4.346, 9.129, 5.025], [1.402, 4.825, 6.546], [9.715, 9.293, 9.836], [9.629, 0.665, 0.616], [0.746, 1.603, 3.14], [3.093, 1.451, 5.401], [6.254, 5.367, 7.958], [8.743, 3.704, 0.416], [10.835, 9.449, 1.835], [9.564, 7.681, 4.175], [3.672, 2.989, 10.221], [2.199, 7.549, 7.044], [4.043, 5.701, 5.699], [7.18, 9.5, 4.07], [1.468, 1.104, 10.843], [3.513, 5.635, 8.705], [10.106, 5.788, 8.214], [8.108, 5.173, 2.631], [5.349, 3.051, 6.724], [9.779, 10.622, 4.984], [6.847, 0.67, 1.614], [6.093, 0.988, 5.3], [1.517, 9.568, 4.191], [1.928, 6.975, 4.14], [7.461, 10.221, 6.785], [9.119, 6.529, 10.658], [4.981, 8.934, 2.131], [1.594, 10.472, 7.532], [7.764, 8.85, 1.075], [3.365, 1.32, 2.507], [5.709, 8.454, 10.423], [6.977, 10.765, 9.191], [0.195, 2.086, 6.045], [5.236, 3.553, 3.842], [7.413, 7.408, 5.843], [6.059, 2.546, 9.065], [3.373, 8.96, 9.419], [2.233, 3.872, 1.458], [0.883, 7.636, 9.264], [8.45, 2.042, 3.387], [5.818, 6.721, 3.506], [2.813, 2.779, 7.69], [1.123, 5.021, 10.126], [4.81, 0.19, 7.725], [7.882, 7.849, 8.807], [6.388, 6.114, 0.406]], "Zn": [[0.533, 0.492, 1.61], [9.863, 4.568, 9.839], [10.774, 10.773, 6.664], [7.105, 0.548, 3.618], [5.118, 7.021, 1.641], [2.584, 8.451, 5.34], [4.064, 6.898, 7.233], [9.9, 2.539, 7.551], [7.316, 3.519, 3.636], [10.596, 0.998, 9.76], [8.477, 1.964, 1.371], [5.566, 9.821, 6.282], [5.968, 1.793, 0.02], [2.518, 0.24, 3.883], [3.991, 7.237, 10.072], [1.741, 5.754, 0.986], [3.282, 0.92, 0.563], [10.097, 1.575, 4.357], [7.981, 6.441, 4.17], [1.639, 3.087, 10.317], [3.047, 0.823, 7.366], [9.575, 5.83, 1.543], [4.131, 4.17, 0.916]]}}, "run_times": ["r²SCAN response to a field in our DFT code, 4 runs (99 to 103 atoms): 30 to 40 s each on one H100."]}